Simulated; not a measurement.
{"formula": "Ni2Ge", "space_group": "P2_1/m", "property": "optical response and colour of a metal", "method": {"name": "r²SCAN", "program": "dft", "known_error": "In our tests on 21 metals, its reflectance near 633 nm missed the measured one by 4 percentage points in the median, but by 19 to 28 in copper, TiN and AuAl₂, and in an earlier test by 38 in VN."}, "notes": ["The spectrum is that of independent particles, without local fields or spin–orbit coupling. The free electrons' damping isn't calculated, but taken as 0.1 eV. The transitions between bands are smeared by 0.1 eV, and their lifetimes, which would smooth peaks and dips, are left out.", "A reflectance is a flat surface's at normal incidence, and the colour is that of its mirror reflection in daylight. They and ε are means over polarisations. The film is free-standing and has that mean ε, and the sunlight is AM1.5G. The sphere is far smaller than the wavelength, and a value for a range is a mean over photon energy.", "The lowest plasmon is taken as the first energy at which ε₁ rises through zero with an ε₂ under 2, or under 5 if that zero is sharp. The strongest peak of energy loss can lie far higher. Over 8 eV ε₁ often grazes zero, so the plasmon can be many eV wide, and another zero could have counted. Its energy hasn't been tested against measurement."], "caution": "The crystal's structure or ground state is in some doubt; see the notes after the results.", "values": {"unscreened_plasma_energy_of_free_electrons_eV": 3.63, "least_unscreened_plasma_energy_over_polarisations_eV": 2.82, "polarisation_of_plasmon_and_onset": "in the direction in which the crystal conducts best", "lowest_plasmon_eV": 18.85, "interband_onset_eV": null, "reflectance_percent": {"450 nm": 49, "550 nm": 56, "633 nm": 61, "650 nm": 62}, "permittivity_at_633_nm": {"ε1": -6.4, "ε2": 20}, "interband_ε2": {"0.5 eV": 79, "0.75 eV": 51, "1 eV": 38, "1.25 eV": 43, "1.5 eV": 33, "2 eV": 19, "3 eV": 10, "5 eV": 9.9}, "plasmonic_quality_−ε1/ε2_at_633_nm": 0.32, "colour_CIELAB": {"L*": 80, "a*": 0, "b*": 7, "C*": 7}, "sunlight_absorbed_by_an_opaque_piece_percent": 39, "daylight_through_a_10_nm_film_percent": 26, "width_of_hyperbolic_range_eV": 0.0, "absorption_of_a_small_sphere_in_water_um2_per_um3": {"400 to 700 nm": 19, "700 to 1350 nm": 4.0}, "mean_interband_ε2_from_800_to_2500_nm": 47}, "structure": {"cell": {"a": 3.558, "b": 3.453, "c": 5.884, "beta": 96.21}, "sites": [["Ni", "2e", 0.1812, 0.25, 0.1549], ["Ni", "2e", 0.7486, 0.25, 0.5035], ["Ge", "2e", 0.2978, 0.25, 0.7739]], "relaxed_in": "r²SCAN", "starting_structure": "a calculated one from the Alexandria database"}, "ground_state": {"method": "r²SCAN", "program": "dft", "energy_above_hull_meV_per_atom": 24, "magnetic_order": "none"}, "notes_on_the_results": {"notes": ["The free electrons' plasma energy is 3.63 eV (4.8 at 34° from c, 2.9 along b and 2.8 at 40° from a). The plasmon is given for light polarised in the direction in which the crystal conducts best. That polarisation's ε₁ first rises through zero at 3.08 eV, but with an ε₂ of 9.4 that is too damped to count as a plasmon. The lowest zero that is sharp, or has little loss, is the plasmon at 18.85 eV.", "Up to 8 eV, the mean ε₂ of the transitions between bands has local peaks of 81 at 0.5 eV and 11 at 4.5 eV. For light polarised in the direction in which the crystal conducts best, the ε₂ of the transitions between bands is already over 1 at 0.3 eV, the lowest energy that is looked at, so no onset is given. A clear window, in which it stays under 1 just above the plasmon, is looked for only where the plasmon lies under 5 eV.", "At 633 nm, depending on the polarisation, the reflectance runs from 59 to 63%, a contrast of 4 points.", "The absorption of a small sphere of it in water has no strong, clear peak between 0.5 and 5 eV, but rises to 50 μm² per μm³ by 5 eV. The sphere's plasmon needs ε₁ near −3.5 and a small ε₂.", "From 0.3 eV, the lowest energy that is looked at, to 1.38 eV, ε₁ is negative for one polarisation and positive for another, and that is the widest of several such stretches. But to count as hyperbolic it has to be larger in size than ε₂ in both, and no such range is 0.05 eV wide. Within that stretch it comes nearest at 0.43 eV, where ε is −74 + 91i at 24° from c and 35 + 82i at 30° from a.", "The remaining notes are on the crystal's structure and ground state.", "Another structure of this formula, one from the Materials Project in space group Pnma, lies 22 meV per atom below the crystal."]}, "run_times": {"this_property": ["r²SCAN single point with independent-particle optics (6 atoms, 840 k-points, 420-point k-mesh for the optics, 96 bands, k·p interpolation between the k-points): 79 s on 4 vCPUs (AMD EPYC)."]}}